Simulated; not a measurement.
{"formula": "C10H12F2O2S", "space_group": "P2_1", "property": "effective masses", "method": {"name": "r²SCAN+rVV10 without spin–orbit coupling or phonons, as the bare bands' conductivity masses, averaged over each edge's carriers at 300 K", "program": "The DFT code and BoltzTraP2 26.3.1"}, "notes": ["A carrier's mass is the harmonic mean over directions.", "The distance to the next band is the least at one k-point, among the states within 0.1 eV of the edge.", "A density-of-states mass gives the effective density of states at 300 K, and can lie under the conductivity mass where a band isn't parabolic.", "Values are capped at 50 mₑ. A heavier mass is only rough, and the interpolation's noise can make it far too light.", "Coordinates of k are in the reciprocal axes of the conventional cell.", "The remaining notes are on the crystal's structure and ground state.", "In a crystal of molecules, the gap in r²SCAN+rVV10 was typically 35 to 45% narrower than by G₀W₀ in our tests."], "caution": "Some of these results are doubtful; see the notes after them.", "structure": {"cell": {"a": 4.636, "b": 10.022, "c": 10.743, "beta": 94.39}, "sites": [["C", "2a", 0.0026, 0, 0.0446], ["C", "2a", 0.0001, 0.9324, 0.1574], ["C", "2a", 0.0154, 0.0707, 0.3755], ["C", "2a", 0.1818, 0.3244, 0.8294], ["C", "2a", 0.1788, 0.4573, 0.0567], ["C", "2a", 0.1671, 0.119, 0.4975], ["C", "2a", 0.2392, 0.007, 0.5906], ["C", "2a", 0.3627, 0.2832, 0.9308], ["C", "2a", 0.3601, 0.3469, 0.0465], ["C", "2a", 0.4569, 0.7948, 0.8432], ["H", "2a", 0.0562, 0.6565, 0.6815], ["H", "2a", 0.0167, 0.1864, 0.541], ["H", "2a", 0.1781, 0.2718, 0.7415], ["H", "2a", 0.148, 0.0833, 0.0344], ["H", "2a", 0.1705, 0.5079, 0.6089], ["H", "2a", 0.1728, 0.5076, 0.146], ["H", "2a", 0.255, 0.851, 0.8295], ["H", "2a", 0.4008, 0.6904, 0.8571], ["H", "2a", 0.4005, 0.936, 0.5631], ["H", "2a", 0.5051, 0.1986, 0.9205], ["H", "2a", 0.4331, 0.3027, 0.2428], ["H", "2a", 0.5068, 0.7398, 0.4573], ["O", "2a", 0.3037, 0.8463, 0.3583], ["O", "2a", 0.4245, 0.1846, 0.4714], ["S", "2a", 0.2553, 0.9736, 0.2847], ["F", "2a", -0.0075, 0.9387, 0.6144], ["F", "2a", 0.3421, 0.0638, 0.7018]], "relaxed_in": "r²SCAN+rVV10", "starting_structure": "a measured one from the Crystallography Open Database"}, "values": {"electron_mass_mₑ": 2.8, "electron_masses_by_direction_mₑ": {"along a": 1.3, "along b": 4.1, "normal to the ab plane": "over 50"}, "electron_density_of_states_mass_mₑ": 3.4, "effective_density_of_conduction_states_at_300_K_per_cm3": 1.6e+20, "conduction_bottom_at": "Γ", "distance_to_the_next_conduction_band_eV": 0.0, "hole_mass_mₑ": 5.6, "hole_masses_by_direction_mₑ": {"at 5° from a": 3.1, "along b": 8.4, "at 5° from the normal to the ab plane": 10}, "hole_density_of_states_mass_mₑ": 4.5, "effective_density_of_valence_states_at_300_K_per_cm3": 2.4e+20, "valence_top_at": "zone-boundary point k = (0.5, 0, 0)", "distance_to_the_next_valence_band_eV": 0.0}, "ground_state": {"method": "r²SCAN+rVV10", "program": "dft", "energy_above_hull_meV_per_atom": 221, "magnetic_order": "none"}, "notes_on_the_results": {"notes": ["Electrons, whose edge lies at Γ: 1.26 mₑ along a, 4.06 along b and 55 normal to the ab plane, with a harmonic mean of 2.83. Their density-of-states mass, with all bands and valleys, is 3.43 mₑ. At the edge's own wavevector, the next band lies 0.19 eV higher. Among the states within 0.1 eV of the edge, that vertical distance falls to zero.", "The remaining notes are on the crystal's structure and ground state.", "Its volume ends 7% smaller than in the measured structure from which it began. The calculation leaves out thermal and zero-point expansion."], "on_the_method": {"known_error": "We have no test on crystals of molecules or on bands as narrow as its holes', whose masses depend strongly on the functional, and whose real carriers often hop as small polarons."}}, "run_times": {"this_property": ["r²SCAN+rVV10 single point with band energies, 5 runs (54 atoms, 20 k-points): from 15 s (bands at 38 k-points) to 78 s (bands at 320 k-points) on 16 vCPUs, summing to 4.0 min.", "BoltzTraP2, band interpolation and Boltzmann transport (54 atoms, 4 bands, 479 irreducible k-points): 3 s on 4 vCPUs (Intel Xeon).", "Together these used 65 vCPU-minutes."]}}